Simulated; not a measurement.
{"formula": "Pt8Ga2Ge", "space_group": "C2/m", "property": "plasma frequency and Fermi velocity", "method": {"name": "r²SCAN", "program": "The DFT code and BoltzTraP2 26.3.1", "known_error": "In our tests on 28 metals, its plasma frequencies missed the measured ones by 13% in the median and were mostly too high, most of all in the magnets Fe and FeSn, at 1.7 and 2.6 times the measured."}, "notes": ["BoltzTraP2 interpolated the bands from 2684 irreducible k-points. The sums over the Fermi surface are at 300 K, without spin–orbit coupling. The plasma frequency is Drude's, unscreened. All electrons are taken to have one mean free path λ, which isn't calculated. Correlations that make electrons heavier are left out."], "structure": {"cell": {"a": 16.227, "b": 3.965, "c": 5.538, "beta": 105.86}, "sites": [["Pt", "4i", 0.1063, 0, 0.4208], ["Pt", "4i", 0.1482, 0, 0.964], ["Pt", "4i", 0.2822, 0, 0.6955], ["Pt", "4i", 0.477, 0, 0.2518], ["Ga", "4i", 0.3182, 0, 0.2758], ["Ge", "2a", 0, 0, 0]], "relaxed_in": "r²SCAN", "starting_structure": "a calculated one from the Alexandria database"}, "values": {"plasma_frequency_eV": 3.54, "rms_fermi_velocity_1e5_m_per_s": 4.23, "resistivity_times_mean_free_path_1e-16_ohm_m2": 18.2, "lowest_plasma_frequency_eV": 2.79, "highest_plasma_frequency_eV": 3.94, "resistivity_times_mean_free_path_along_best_axis_1e-16_ohm_m2": 15.3, "resistivity_times_mean_free_path_along_worst_axis_1e-16_ohm_m2": 27.9}, "ground_state": {"method": "r²SCAN", "program": "dft", "energy_above_hull_meV_per_atom": 72, "magnetic_order": "none"}, "notes_on_the_results": {"notes": ["The plasma frequency is 3.94 eV along b, 3.77 at 10° from c and 2.79 at 10° from the normal to the bc plane, with a root mean square of 3.54. On their own k-mesh, these sums have 0.42 states per eV and atom at the Fermi level.", "The resistivity times λ is 15.3 × 10⁻¹⁶ Ω m² along b, 15.7 at 8° from c and 27.9 at 8° from the normal to the bc plane, with a harmonic mean of 18.2."]}, "run_times": {"this_property": ["r²SCAN single point with band energies, 9 runs (11 atoms, 240 k-points): from 12 s (bands at 137 k-points) to 63 s (bands at 894 k-points) on 16 vCPUs (Intel Xeon), summing to 4.6 min.", "BoltzTraP2, band interpolation and Boltzmann transport, 4 runs (11 atoms): from 3 s (6 bands, 137 irreducible k-points) to 36 s (7 bands, 2,684 irreducible k-points) on 4 vCPUs (AMD EPYC), summing to 49 s.", "Together these used 77 vCPU-minutes."]}}